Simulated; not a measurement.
{"formula": "YRuIrGa2", "space_group": "I-4m2", "property": "Bader charges", "method": {"name": "r²SCAN, with Bader's analysis of the density", "program": "our DFT code", "known_error": "In our tests on over 100 crystals, our DFT code's and VASP's mean charges of an element differed by 0.01 e in the median, and by about 0.3 e at most, in perchlorates, where our DFT code's match a calculation with all the electrons."}, "notes": ["A Bader charge is not an oxidation state: in a salt it's usually smaller, and in an alloy it also counts how the atoms share the space.", "Our own script averages the atoms' charges, and gives any maximum of the density on a bond between two like atoms of a non-metal or metalloid to those atoms.", "Electrons between the atoms, as in an electride, count as an atom's unless the density has a maximum there.", "The values leave out spin–orbit coupling."], "values": {"mean_charges_e": {"Y": 1.85, "Ru": -0.74, "Ir": -1.31, "Ga": 0.1}, "mean_basin_volumes_Å3": {"Y": 15.5, "Ru": 20.3, "Ir": 23.2, "Ga": 15.1}}, "structure": {"cell": {"a": 4.332, "c": 9.5}, "sites": [["Y", "2a", 0, 0, 0], ["Ru", "2c", 0, 0.5, 0.25], ["Ir", "2d", 0, 0.5, 0.75], ["Ga", "4e", 0, 0, 0.3683]], "relaxed_in": "r²SCAN", "starting_structure": "a calculated one from the Alexandria database"}, "ground_state": {"method": "r²SCAN", "program": "our DFT code", "energy_above_hull_meV_per_atom": 59, "magnetic_order": "none"}, "run_times": {"this_property": ["Our DFT code, r²SCAN single point with Bader charges (5 atoms, 972 k-points): 53 s on 4 vCPUs (Intel Xeon)."]}}